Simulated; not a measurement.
{"material": "amorphous Hf₈₈Ta₁₂ oxide", "family": "amorphous high-κ oxides", "design": {"base": "Hf", "second": "Ta", "second_percent": 12, "third": null, "third_percent": 0, "fourth": null, "fourth_percent": 0, "nitrogen": 0}, "nominal_atomic_percent": {"Hf": 28.76, "O": 67.32, "Ta": 3.92}, "method": "One cell of this glass, which learned potentials quenched from the melt and DFT then relaxed. One cell's values scatter about the glass's. Springs kept the hot anions from pairing. So fast a quench leaves more disorder than a real glass has, and the composition may really crystallise or unmix. VASP then calculated the cells in r²SCAN+rVV10 at one k-point, without spin. A cell counts as relaxed if no force is over 0.15 eV/Å. A learned potential proposes how the ions follow a strain or a field, and directions in which it slides are pinned. That can leave one cell's modulus a fifth too high. The moduli are Voigt's averages, an upper bound. Neighbours are counted within 1.32 times the cation's usual distance to its three nearest anions, and their means are over the cations. The mean bond length averages each kind of bond's median. The formation energy is from the elements' crystals and molecules, whose runs had their own cutoff and k-meshes, with no correction. The electrons' responses are plain r²SCAN's. The spectrum is of independent electrons on a finer mesh, with the empty bands raised by HSE06's shift. Tauc's line is fitted where α is 30,000 to 200,000 per cm, and no gap is given where it ends well below the cells' lowest transitions. The index is at 633 nm, from ε∞ in a finite field, with that spectrum's dispersion.", "check_against_measurements": {"summary": "Against measurements on dense films and bulk glasses of oxides and oxynitrides, this method's mean error, and its root-mean-square error in a change, were: density 1% low and 5% (45 cases); Young's modulus 18% low and 21% (29 cases); index 1% high and 3% (34 cases); dielectric constant κ 3% low and 37% (76 cases); Tauc gap 13% low and 23% (31 cases, and 1 with no value). Over amorphous materials of all sorts, they were 1% high and 2% for 50 bond lengths, and 1% high and 13% for 53 coordination numbers. No formation energy or thermal conductivity was compared.", "properties": {"density": {"bar": "met", "least_change_taken_as_resolved": "12%"}, "Young's modulus": {"bar": "missed, with an error in a change of 21% (23% among films), against a bar of 11% and 64% for predicting no change", "least_change_taken_as_resolved": "26%"}, "refractive index": {"bar": "missed, with an error in a change of 4.1% among films, against a bar of 3.5% and 19% for predicting no change", "least_change_taken_as_resolved": "7%"}, "dielectric constant κ": {"bar": "missed, with an error in a change of 37% (45% among films), against a bar of 15% and 90% for predicting no change", "least_change_taken_as_resolved": "57%"}, "Tauc gap": {"bar": "missed, with an error in a change of 23%, against a bar of 9% and 39% for predicting no change", "least_change_taken_as_resolved": "26%"}, "mean bond length": {"bar": "missed, with an error in a change of 2.7% among films, against a bar of 2% and 22% for predicting no change", "least_change_taken_as_resolved": "4%"}, "mean coordination number": {"bar": "missed, with an error in a change of 13% (15% among films), against a bar of 10% and 69% for predicting no change", "least_change_taken_as_resolved": "17%"}}}, "atoms_in_the_cell": {"Hf": 29, "O": 68, "Ta": 4}, "density_g_per_cm3": 9.41, "youngs_modulus_gpa": 149.145, "mean_coordination": 6.364, "mean_bond_length_angstrom": 2.092, "formation_energy_ev_per_atom": -3.637, "bulk_modulus_gpa": 142.498, "shear_modulus_gpa": 56.257, "failures": [], "structure_from_the_learned_potential": {"cubic_cell_side_angstrom": 10.766, "positions_angstrom": {"Hf": [[2.532, 6.608, 1.759], [7.914, 6.094, 9.148], [10.096, 8.013, 7.454], [0.682, 4.577, 4.323], [5.873, 6.435, 1.373], [4.268, 9.273, 2.131], [0.863, 5.97, 9.339], [1.052, 1.155, 3.445], [8.476, 1.179, 2.993], [9.68, 0.464, 6.511], [9.339, 5.959, 1.675], [3.515, 3.304, 6.161], [4.173, 8.642, 9.069], [1.218, 9.022, 10.731], [4.691, 5.374, 9.342], [9.495, 0.349, 10.446], [10.594, 3.104, 0.996], [2.583, 3.069, 9.168], [4.885, 9.993, 5.85], [8.089, 8.454, 4.653], [8.129, 8.923, 1.318], [4.388, 1.464, 3.489], [7.609, 3.075, 10.568], [1.782, 0.209, 8.017], [3.269, 3.512, 1.577], [7.235, 9.84, 8.309], [9.822, 3.541, 7.63], [8.031, 4.835, 4.499], [5.656, 6.897, 6.303]], "O": [[8.537, 9.436, 6.361], [0.101, 1.7, 7.46], [8.734, 3.994, 1.361], [4.109, 5.346, 0.932], [3.848, 6.798, 7.913], [2.263, 9.147, 8.947], [2.059, 4.829, 2.651], [5.436, 10.27, 9.264], [4.254, 3.802, 8.03], [9.793, 5.415, 3.568], [2.689, 1.502, 2.207], [8.411, 2.122, 6.674], [6.555, 3.957, 5.725], [2.716, 5.071, 9.559], [8.184, 7.992, 8.381], [4.065, 10.217, 3.941], [0.634, 0.066, 9.84], [4.302, 7.231, 2.54], [9.874, 4.291, 5.754], [4.809, 1.848, 5.545], [7.218, 5.724, 2.765], [0.808, 9.856, 3.766], [9.606, 2.39, 10.132], [5.063, 0.527, 1.625], [6.48, 0.332, 6.671], [6.304, 5.93, 8.004], [5.168, 7.244, 10.207], [8.073, 2.856, 4.069], [10.108, 7.851, 5.238], [0.76, 4.015, 8.559], [8.897, 0.189, 8.475], [6.489, 4.927, 10.543], [7.58, 6.567, 5.503], [6.182, 8.488, 1.696], [10.755, 7.933, 9.427], [9.707, 5.924, 8.146], [6.296, 1.772, 9.873], [6.51, 1.051, 3.952], [9.953, 0.927, 4.536], [1.637, 3.08, 0.286], [2.446, 2.124, 4.621], [7.788, 9.863, 10.386], [2.101, 7.137, 10.643], [0.259, 3.058, 3.112], [4.711, 3.298, 2.897], [3.778, 7.998, 5.645], [8.125, 9.968, 3.139], [1.588, 6.803, 4.411], [1.961, 4.651, 5.877], [3.416, 10.316, 7.046], [6.142, 8.536, 4.943], [2.48, 2.137, 7.355], [0.427, 6.978, 1.977], [10.583, 5.229, 0.193], [9.127, 7.796, 2.893], [4.204, 2.854, 10.677], [10.421, 1.156, 1.755], [2.225, 8.676, 2.019], [3.084, 1.026, 9.509], [8.216, 4.027, 8.854], [4.278, 5.438, 5.759], [10.091, 9.437, 0.85], [3.74, 9.654, 0.199], [8.046, 6.978, 0.416], [1.198, 6.902, 7.318], [5.631, 8.644, 7.443], [0.328, 9.804, 7.074], [7.984, 1.378, 1.086]], "Ta": [[4.729, 0.863, 10.505], [0.345, 8.088, 3.602], [2.697, 6.578, 6.167], [6.831, 2.106, 5.579]]}}, "structure_relaxed_by_dft": {"cubic_cell_side_angstrom": 10.723, "positions_angstrom": {"Hf": [[2.508, 6.535, 1.775], [7.878, 6.085, 9.142], [10.05, 7.971, 7.421], [0.718, 4.342, 4.381], [5.869, 6.358, 1.419], [4.248, 9.17, 2.121], [0.888, 5.963, 9.317], [0.979, 1.213, 3.395], [8.493, 1.211, 3.001], [9.633, 0.456, 6.488], [9.334, 5.915, 1.731], [3.411, 3.366, 6.121], [4.148, 8.504, 9.076], [1.245, 9.01, 10.672], [4.679, 5.301, 9.343], [9.463, 0.326, 10.4], [10.549, 3.107, 0.9], [2.569, 3.042, 9.137], [4.832, 9.901, 5.79], [8.071, 8.438, 4.613], [8.101, 8.865, 1.305], [4.749, 1.402, 3.28], [7.544, 3.06, 10.524], [1.757, 0.214, 7.937], [3.308, 3.485, 1.595], [7.177, 9.82, 8.267], [9.772, 3.498, 7.68], [8.079, 4.834, 4.561], [5.657, 6.84, 6.274]], "O": [[8.407, 9.472, 6.313], [0.1, 1.678, 7.455], [8.684, 4.012, 1.271], [4.087, 5.306, 0.942], [3.813, 6.741, 7.906], [2.293, 9.133, 8.849], [2.103, 4.755, 2.725], [5.369, 10.155, 9.223], [4.209, 3.811, 7.972], [9.816, 5.343, 3.595], [2.809, 1.593, 2.478], [8.348, 2.093, 6.706], [6.585, 4.005, 5.833], [2.701, 5.03, 9.579], [8.146, 7.965, 8.343], [4.131, 10.207, 3.856], [0.647, 0.07, 9.798], [4.273, 7.16, 2.559], [9.821, 4.208, 5.785], [4.71, 2.039, 5.282], [7.241, 5.7, 2.807], [0.817, 9.9, 3.774], [9.535, 2.365, 10.015], [5.175, 0.422, 1.517], [6.292, 0.419, 6.712], [6.263, 5.918, 8.008], [5.174, 7.178, 10.223], [7.94, 2.865, 4.081], [10.082, 7.889, 5.216], [0.748, 3.978, 8.601], [8.864, 0.16, 8.434], [6.445, 4.891, 10.537], [7.615, 6.569, 5.538], [6.167, 8.41, 1.729], [0.011, 7.909, 9.402], [9.679, 5.887, 8.157], [6.309, 1.695, 9.736], [6.614, 0.92, 4.06], [9.898, 0.98, 4.525], [1.701, 2.972, 0.339], [1.803, 2.574, 4.738], [7.733, 9.83, 10.348], [2.167, 7.147, 10.59], [0.057, 3.045, 2.947], [4.977, 3.228, 2.635], [3.817, 8.005, 5.641], [8.154, 9.946, 3.079], [1.656, 6.898, 4.404], [1.91, 4.769, 5.988], [3.265, 10.391, 6.769], [6.129, 8.466, 4.89], [2.465, 2.147, 7.318], [0.45, 6.928, 1.982], [10.644, 5.184, 0.247], [9.109, 7.746, 2.881], [4.235, 2.838, 10.601], [10.434, 1.086, 1.677], [2.187, 8.613, 2.071], [3.083, 1.005, 9.429], [8.143, 4.027, 8.83], [4.248, 5.442, 5.689], [10.059, 9.361, 0.83], [3.639, 9.611, 0.222], [8.032, 6.919, 0.433], [1.176, 6.929, 7.311], [5.579, 8.595, 7.418], [0.29, 9.758, 7.048], [7.977, 1.413, 1.092]], "Ta": [[4.73, 0.837, 10.389], [0.397, 8.108, 3.564], [2.668, 6.612, 6.149], [6.768, 2.147, 5.638]]}}, "run_times": ["melt and quench on the learned potential PET-MAD-S 1.6 (with VASP's single points, to correct its pressure), 6 runs (101 atoms): 5,211 to 10,209 s each on 4 vCPUs (AMD EPYC, Intel Xeon).", "r²SCAN+rVV10 relaxation in VASP, 6 runs (101 atoms): 393 to 1,089 s each on 16 vCPUs (AMD EPYC).", "r²SCAN response to a field in VASP, 4 runs (101 atoms): 1,624 to 1,939 s each on 16 vCPUs (AMD EPYC).", "r²SCAN+rVV10 force constants in VASP, 4 runs (101 atoms): 572 to 744 s each on 16 vCPUs (AMD EPYC).", "r²SCAN+rVV10 elastic constants in VASP, 6 runs (101 atoms): 815 to 1,511 s each on 16 vCPUs (AMD EPYC).", "HSE06 levels in VASP, 4 runs (101 atoms): 273 to 450 s each on 16 vCPUs (AMD EPYC).", "r²SCAN optical spectrum in VASP, 4 runs (101 atoms): 448 to 874 s each on 16 vCPUs (AMD EPYC, Intel Xeon)."]}